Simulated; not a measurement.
{"material": "amorphous HfSiO₄", "defect": "interstitial Au", "method": "These results are calculated by density functional theory, in the hybrid HSE06 unless a key names another functional. The film is modelled by 6 periodic cells, with no surface, which were chosen from 8 for a low energy, a wide gap and few dangling bonds. First the learned potential PET-MAD-S 1.6 quenched them from the melt at about 70 K/ps, with springs to keep hot anions from pairing. r²SCAN then aged each by keeping whichever of over 100 local disturbances lowered it, and r²SCAN+rVV10 relaxed it to zero stress. Plain r²SCAN then relaxed its atoms once more. Each site is a random hollow of a cell. The film only relaxes about the defect, and isn't melted or annealed with it, so an impurity that was there during growth may be bonded otherwise. The search can move the defect by a bond or more, and to another place at each charge. Our plane-wave PAW DFT code relaxed each charge at fixed volume and spin, first in r²SCAN (500 eV) from distorted starts and from the neighbouring charges' structures, and then in HSE06 (450 eV) from the best of those, and at some sites also from the bond that two holes make in the cell with nothing added, at Γ. Spin–orbit coupling and zero-point motion are left out. Charged cells have Kumagai and Oba's correction, and vertical levels that of Gake et al., both in our own code, with the film's dielectric constants from perturbation theory in r²SCAN, at Γ in one to three of its cells. A carrier that is trapped away from the defect gets a point charge of its own, even in a neutral cell. Where such a neutral has one pair and no spin, the defect's point charge is shifted by the dipole of the ions' moves. With a distant carrier the correction is rough, and can be off by more than the error stated below.", "known_error": "In our tests, mostly on vacancies, H and main-group guests in oxides and nitrides, a site's thermodynamic level in HSE06 moved by 0.05 eV in VASP at the same structures (root mean square), by 0.2 in a cell four times as large, and by 0.2 with 60% more starts, which moved a mean of six sites by 0.1. Most hardly moved, and a few by 1 eV or more. Those starts moved HSE06's vertical levels by 0.4 eV, and formation energies in both HSE06 and r²SCAN by 0.2, apart from two sites in Si₃N₄. Where we compared them, HSE06's gaps of such cells lay from about 1.5 eV under measured ones (SiO₂ and AlN) to about 1 over (Nb₂O₅), so whether a level near an edge is in a real film's gap isn't settled.", "check_against_measurements": "In HSE06, eleven vertical levels in amorphous oxides were 0.9 eV from measured absorption, photoemission and detrapping energies (root mean square), which misses our bar of 0.6, though an absorption also has the attraction that these leave out. The error in a change was 1.2 eV, against 2.1 for predicting none. HSE06's thermodynamic levels in two silicate glasses failed against redox potentials in melts: under 80% of pairs were in order, and changes were worse than predicting none. A melt compensates each charge and these cells don't, and the errors follow the defect's charge, by about 1 eV for each unit.", "definitions": "A level is the Fermi level at which two relaxed charges are equal in energy, whatever barrier lies between them. A vertical level keeps the atoms of its first charge, and has no attraction between electron and hole. Each method's edges are its own highest filled and lowest empty levels of the same cell with nothing added. They can be tail states, and they and the film's own traps can lie on the miscoordinated atoms that a fast quench leaves. U is the level at which a charge gains an electron less that at which it loses one. It is given only at sites where every carrier is on or beside the defect, and the spin on the Au changes in both steps with no bond between anions made or broken, so its mean needn't be the difference of the mean levels. A carrier counts as spread if under about half of it lies in a sphere of 15 atoms' volume. So small a cell can't hold a shallow, hydrogen-like state. A state with no unpaired electron is spin-restricted. Each method has its own state of each charge, which is the lowest that it found before any correction, except that one with a spread carrier has to be 0.7 eV lower to count, and one with a carrier trapped elsewhere 0.5 eV. Charges that weren't tried can be lower, as the film itself can trap further carriers. A bond is any contact within 0.45 Å of the covalent radii's sum that no third atom bridges at over 80°. But two cations, or two anions, that have two N or O neighbours in common count as bonded only if they share a filled orbital near the gap. Formation energies have the Fermi level at the method's own valence edge, and exchange atoms with fcc Au. They leave out what the glass itself gained, where undoing the defect shows a gain. If the Au held all the change, its formal valence would be the charge.", "charges_tried": ["+3", "+2", "+1", "0", "−1"], "sites": 6, "levels": [{"charges": "+3/+2", "above_valence_edge_in_hse06_ev": null, "below_conduction_edge_in_hse06_ev": null, "above_valence_edge_by_site_in_hse06_ev": [0.44, 0.82, 0.94, 0.6, null, null], "above_valence_edge_where_all_carriers_are_on_or_beside_the_defect_in_hse06_ev": null, "above_valence_edge_in_r2scan_ev": null, "notes_on_hse06": ["At 1 of the 6 sites a carrier lies mainly on the film's atoms beyond the defect's first neighbours at charge +3, in a trap that the film has anyway or that the defect made.", "At 1 of the 6 sites there is no value, as at charge +3 two holes may do better in the bond that they make in the cell with nothing added, which the search didn't settle.", "At 1 of the 6 sites there is no value, as our model of point charges can't reliably place the carriers of charge +3."]}, {"charges": "+2/+1", "above_valence_edge_in_hse06_ev": {"mean": 0.9, "standard_deviation": 0.19, "sites": 6}, "below_conduction_edge_in_hse06_ev": {"mean": 5.04, "standard_deviation": 0.2, "sites": 6}, "above_valence_edge_by_site_in_hse06_ev": [0.95, 1.0, 1.01, 0.59, 0.75, 1.09], "above_valence_edge_where_all_carriers_are_on_or_beside_the_defect_in_hse06_ev": {"mean": 0.86, "standard_deviation": 0.18, "sites": 5}, "above_valence_edge_in_r2scan_ev": {"mean": 0.22, "standard_deviation": 0.17, "sites": 6}, "notes_on_hse06": ["At 1 of the 6 sites a carrier lies mainly on the film's atoms beyond the defect's first neighbours at charge +2, in a trap that the film has anyway or that the defect made."]}, {"charges": "+1/0", "above_valence_edge_in_hse06_ev": {"mean": 3.66, "standard_deviation": 0.2, "sites": 6}, "below_conduction_edge_in_hse06_ev": {"mean": 2.28, "standard_deviation": 0.26, "sites": 6}, "above_valence_edge_by_site_in_hse06_ev": [3.72, 3.6, 3.3, 3.88, 3.62, 3.8], "above_valence_edge_in_r2scan_ev": {"mean": 2.73, "standard_deviation": 0.19, "sites": 6}}, {"charges": "0/−1", "above_valence_edge_in_hse06_ev": {"mean": 3.0, "standard_deviation": 0.19, "sites": 6}, "below_conduction_edge_in_hse06_ev": {"mean": 2.94, "standard_deviation": 0.16, "sites": 6}, "above_valence_edge_by_site_in_hse06_ev": [2.78, 3.15, 3.11, 3.16, 2.75, 3.05], "above_valence_edge_in_r2scan_ev": {"mean": 2.08, "standard_deviation": 0.18, "sites": 6}}, {"charges": "+3/+1", "above_valence_edge_in_hse06_ev": null, "below_conduction_edge_in_hse06_ev": null, "above_valence_edge_by_site_in_hse06_ev": [0.69, 0.91, 0.97, 0.6, null, null], "above_valence_edge_where_all_carriers_are_on_or_beside_the_defect_in_hse06_ev": null, "above_valence_edge_in_r2scan_ev": null, "notes_on_hse06": ["At 1 of the 6 sites a carrier lies mainly on the film's atoms beyond the defect's first neighbours at charge +3, in a trap that the film has anyway or that the defect made.", "At 1 of the 6 sites there is no value, as at charge +3 two holes may do better in the bond that they make in the cell with nothing added, which the search didn't settle.", "At 1 of the 6 sites there is no value, as our model of point charges can't reliably place the carriers of charge +3."]}, {"charges": "+1/−1", "above_valence_edge_in_hse06_ev": {"mean": 3.33, "standard_deviation": 0.13, "sites": 6}, "below_conduction_edge_in_hse06_ev": {"mean": 2.61, "standard_deviation": 0.17, "sites": 6}, "above_valence_edge_by_site_in_hse06_ev": [3.25, 3.38, 3.21, 3.52, 3.19, 3.43], "above_valence_edge_in_r2scan_ev": {"mean": 2.41, "standard_deviation": 0.14, "sites": 6}}], "vertical_levels": [{"from_charge": "+3", "to_charge": "+2", "above_valence_edge_in_hse06_ev": null, "below_conduction_edge_in_hse06_ev": null, "above_valence_edge_by_site_in_hse06_ev": [null, 2.69, 2.63, 2.54, null, null], "notes_on_hse06": ["At 3 of the 6 sites there is no value, as a carrier lay away from the defect, the orbital nearest the gap wasn't the defect's, the changed state wasn't found on it, a calculation failed, or a relaxed state is in doubt. Any mean leaves such sites out."]}, {"from_charge": "+2", "to_charge": "+3", "above_valence_edge_in_hse06_ev": {"mean": -0.82, "standard_deviation": 0.19, "sites": 3}, "below_conduction_edge_in_hse06_ev": {"mean": 6.81, "standard_deviation": 0.13, "sites": 3}, "above_valence_edge_by_site_in_hse06_ev": [null, -0.81, -0.63, null, -1.02, null], "notes_on_hse06": ["At 3 of the 6 sites there is no value, as a carrier lay away from the defect, the orbital nearest the gap wasn't the defect's, the changed state wasn't found on it, a calculation failed, or a relaxed state is in doubt. Any mean leaves such sites out.", "At 3 of the 6 sites it lies within the valence band."]}, {"from_charge": "+2", "to_charge": "+1", "above_valence_edge_in_hse06_ev": {"mean": 2.63, "standard_deviation": 0.37, "sites": 5}, "below_conduction_edge_in_hse06_ev": {"mean": 3.32, "standard_deviation": 0.31, "sites": 5}, "above_valence_edge_by_site_in_hse06_ev": [2.38, 3.0, 3.02, 2.22, 2.54, null], "notes_on_hse06": ["At 1 of the 6 sites there is no value, as a carrier lay away from the defect, the orbital nearest the gap wasn't the defect's, the changed state wasn't found on it, or a calculation failed. Any mean leaves such sites out."]}, {"from_charge": "+1", "to_charge": "+2", "above_valence_edge_in_hse06_ev": {"mean": -0.43, "standard_deviation": 0.12, "sites": 4}, "below_conduction_edge_in_hse06_ev": {"mean": 6.39, "standard_deviation": 0.12, "sites": 4}, "above_valence_edge_by_site_in_hse06_ev": [-0.36, -0.43, -0.33, null, -0.6, null], "notes_on_hse06": ["At 4 of the 6 sites it lies within the valence band.", "At 2 of the 6 sites there is no value, as a carrier lay away from the defect, the orbital nearest the gap wasn't the defect's, the changed state wasn't found on it, or a calculation failed. Any mean leaves such sites out."]}, {"from_charge": "+1", "to_charge": "0", "above_valence_edge_in_hse06_ev": {"mean": 5.67, "standard_deviation": 0.1, "sites": 4}, "below_conduction_edge_in_hse06_ev": {"mean": 0.3, "standard_deviation": 0.17, "sites": 4}, "above_valence_edge_by_site_in_hse06_ev": [5.81, 5.57, 5.63, 5.68, null, null], "notes_on_hse06": ["At 2 of the 6 sites there is no value, as a carrier lay away from the defect, the orbital nearest the gap wasn't the defect's, the changed state wasn't found on it, or a calculation failed. Any mean leaves such sites out."]}, {"from_charge": "0", "to_charge": "+1", "above_valence_edge_in_hse06_ev": {"mean": 1.37, "standard_deviation": 0.52, "sites": 6}, "below_conduction_edge_in_hse06_ev": {"mean": 4.57, "standard_deviation": 0.49, "sites": 6}, "above_valence_edge_by_site_in_hse06_ev": [0.6, 1.8, 1.36, 2.02, 0.99, 1.43]}, {"from_charge": "0", "to_charge": "−1", "above_valence_edge_in_hse06_ev": {"mean": 4.36, "standard_deviation": 0.33, "sites": 6}, "below_conduction_edge_in_hse06_ev": {"mean": 1.58, "standard_deviation": 0.32, "sites": 6}, "above_valence_edge_by_site_in_hse06_ev": [3.81, 4.6, 4.3, 4.79, 4.27, 4.37]}, {"from_charge": "−1", "to_charge": "0", "above_valence_edge_in_hse06_ev": {"mean": 1.67, "standard_deviation": 0.26, "sites": 6}, "below_conduction_edge_in_hse06_ev": {"mean": 4.27, "standard_deviation": 0.27, "sites": 6}, "above_valence_edge_by_site_in_hse06_ev": [1.81, 1.61, 1.89, 1.27, 1.49, 1.93]}], "u_by_charge_in_hse06_ev": {"+2": null, "+1": {"mean": 2.77, "standard_deviation": 0.37, "sites": 5}, "0": {"mean": -0.66, "standard_deviation": 0.28, "sites": 6}}, "states_in_hse06": [{"charge": "+3", "sites_by_where_its_carriers_lie": null, "sites_where_it_is_the_lowest_of_the_charges_tried_somewhere_in_the_gap": 4, "sites_where_the_lowest_charge_is_unknown_as_one_has_no_energy": 2, "sites_by_unpaired_electrons": null, "sites_by_element_with_most_spin": null, "sites_with_a_new_bond_between_anions": null, "bonds_of_the_added_Au": null, "formation_energy_in_r2scan_ev": null}, {"charge": "+2", "sites_by_where_its_carriers_lie": {"on or beside the defect": 5, "some trapped elsewhere in the film": 1}, "sites_where_it_is_the_lowest_of_the_charges_tried_somewhere_in_the_gap": 3, "sites_where_the_lowest_charge_is_unknown_as_one_has_no_energy": 2, "sites_by_unpaired_electrons": {"1": 6}, "sites_by_element_with_most_spin": {"Au": 5, "O": 1}, "the_guests_spin_and_bonds_are_of": "the 5 of these sites with no carrier elsewhere", "spin_on_the_added_Au_where_the_state_has_unpaired_electrons": {"mean": 0.57, "standard_deviation": 0.02, "sites": 5}, "bonds_of_the_added_Au": {"O": {"mean_number": 3.4, "mean_length_angstrom": 2.15}}, "formation_energy_in_r2scan_ev": {"mean": -0.39, "standard_deviation": 0.33, "sites": 6}}, {"charge": "+1", "sites_by_where_its_carriers_lie": {"on or beside the defect": 6}, "sites_where_it_is_the_lowest_of_the_charges_tried_somewhere_in_the_gap": 4, "sites_where_the_lowest_charge_is_unknown_as_one_has_no_energy": 2, "sites_by_unpaired_electrons": {"0": 6}, "bonds_of_the_added_Au": {"O": {"mean_number": 2.0, "mean_length_angstrom": 2.1}}, "formation_energy_in_r2scan_ev": {"mean": -0.17, "standard_deviation": 0.26, "sites": 6}}, {"charge": "0", "sites_by_where_its_carriers_lie": {"on or beside the defect": 6}, "sites_where_it_is_the_lowest_of_the_charges_tried_somewhere_in_the_gap": 0, "sites_where_the_lowest_charge_is_unknown_as_one_has_no_energy": 2, "sites_by_unpaired_electrons": {"1": 6}, "sites_by_element_with_most_spin": {"Au": 6}, "spin_on_the_added_Au_where_the_state_has_unpaired_electrons": {"mean": 0.56, "standard_deviation": 0.05, "sites": 6}, "bonds_of_the_added_Au": {"Hf": {"mean_number": 1.0, "mean_length_angstrom": 3.05}, "O": {"mean_number": 0.7, "mean_length_angstrom": 2.38}, "Si": {"mean_number": 0.2, "mean_length_angstrom": 2.34}}, "formation_energy_in_r2scan_ev": {"mean": 2.56, "standard_deviation": 0.18, "sites": 6}}, {"charge": "−1", "sites_by_where_its_carriers_lie": {"on or beside the defect": 6}, "sites_where_it_is_the_lowest_of_the_charges_tried_somewhere_in_the_gap": 4, "sites_where_the_lowest_charge_is_unknown_as_one_has_no_energy": 2, "sites_by_unpaired_electrons": {"0": 6}, "bonds_of_the_added_Au": {"Hf": {"mean_number": 2.0, "mean_length_angstrom": 2.9}, "Si": {"mean_number": 0.2, "mean_length_angstrom": 2.25}, "O": {"mean_number": 0.2, "mean_length_angstrom": 2.34}}, "formation_energy_in_r2scan_ev": {"mean": 4.64, "standard_deviation": 0.3, "sites": 6}}], "film": {"cells": 6, "atoms_in_a_cell": {"Hf": 18, "O": 72, "Si": 18}, "atoms_of_all_its_cells_by_number_of_bonds_in_r2scan": {"Hf": {"5": 20, "6": 59, "7": 25, "8": 4}, "O": {"2": 219, "3": 196, "4": 17}, "Si": {"4": 107, "5": 1}}, "density_in_r2scan_rvv10_g_per_cm3": 5.42, "static_dielectric_constant_in_r2scan": 9.19, "electronic_dielectric_constant_in_r2scan": 3.09, "gap_in_hse06_ev": 5.94, "gap_in_r2scan_ev": 4.77, "cells_found_to_trap_one_hole_stably_with_nothing_added_in_hse06": "6 of 6", "level_of_that_hole_above_valence_edge_in_hse06_ev": {"mean": 0.82, "standard_deviation": 0.19, "sites": 6}, "cells_found_to_trap_one_electron_stably_with_nothing_added_in_hse06": "6 of 6", "level_of_that_electron_above_valence_edge_in_hse06_ev": {"mean": 5.36, "standard_deviation": 0.13, "sites": 6}}, "run_times": ["a batch of r²SCAN relaxations in our DFT code, 186 runs (108 to 109 atoms): 13 to 925 s each on 16 vCPUs (AMD EPYC, Intel Xeon).", "a batch of HSE06 relaxations in our DFT code, 44 runs (108 to 109 atoms): 48 to 982 s each on 16 vCPUs (AMD EPYC).", "a batch of HSE06 single points in our DFT code, 6 runs (109 atoms): 373 to 871 s each on 16 vCPUs (AMD EPYC).", "a further r²SCAN relaxation in our DFT code, 6 runs (109 atoms): 27 to 97 s each on 8 vCPUs (Intel Xeon).", "a further HSE06 relaxation in our DFT code, 5 runs (109 atoms): 81 to 638 s each on 16 vCPUs (Intel Xeon).", "a further r²SCAN relaxation in our DFT code, 2 runs (109 atoms): 78 to 222 s each on 16 vCPUs (Intel Xeon).", "a further HSE06 relaxation in our DFT code, 2 runs (109 atoms): 298 to 441 s each on 8 vCPUs (Intel Xeon).", "a further r²SCAN relaxation in our DFT code, 2 runs (109 atoms): 93 to 131 s each on 5 vCPUs (Intel Xeon).", "a further r²SCAN relaxation in our DFT code (109 atoms): 52 s on 6 vCPUs (Intel Xeon)."]}